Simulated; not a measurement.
{"formula": "YbIn3", "space_group": "Pm-3m", "property": "sound speeds, the Debye temperature, and rough estimates of the thermal conductivity", "method": {"name": "Christoffel's equation for sound, starting from the crystal as relaxed in r²SCAN", "program": "VASP 6.6.1", "run_in": "r²SCAN", "by_quantity": ["Debye temperature, longitudinal speed of sound, transverse speed of sound: r²SCAN, from the elastic constants"], "in_general": "The elastic constants, from strained cells in the ground state's own method, give the speeds and the Debye temperature. Cahill's model gives the conductivity of a glass, and Slack's formula a rough one for the crystal, with no scattering calculated and the anharmonicity guessed from Poisson's ratio. In our test on 51 measured crystals, with r²SCAN's elastic constants, Slack's was typically off by a factor of 2.6, either way. The ground state's own program gives the stresses. Our own scripts fit the elastic constants to them, and apply the published formulas."}, "structure": {"cell": {"a": 4.604}, "sites": [["Yb", "1a", 0, 0, 0], ["In", "3c", 0, 0.5, 0.5]], "relaxed_in": "r²SCAN", "starting_structure": "a measured one from the Crystallography Open Database"}, "values": {"longitudinal_sound_speed_of_a_polycrystal_in_km/s": 3.28, "shear_sound_speed_of_a_polycrystal_in_km/s": 1.93, "Debye_mean_of_the_sound_speeds_in_km/s": 2.14, "highest_sound_speed_in_any_direction_in_km/s": 3.36, "lowest_sound_speed_in_any_direction_in_km/s": 1.79, "acoustic_impedance_of_a_polycrystal_in_MRayl": 28.9, "Debye_temperature_from_the_elastic_constants_in_K": 220, "least_lattice_thermal_conductivity_at_300_K_by_Cahill's_model_in_W/(m_K)": 0.46, "lattice_thermal_conductivity_at_300_K_by_Slack's_formula_in_W/(m_K)": null}, "notes_on_the_results": {"notes": ["Sound, from the elastic constants by VASP's r²SCAN: in a polycrystal 3.28 km/s lengthwise and 1.93 in shear, from a bulk modulus of 50.8 GPa, a shear modulus of 32.9 GPa and a density of 8.81 g/cm³. Its acoustic impedance is 28.9 MRayl.", "The three waves' speeds in km/s are 3.17, 2.04 and 2.04 along a. Over all directions they range from 1.79 to 3.36.", "Debye temperature: 220 K, from a mean speed of 2.14 km/s, which is over the single crystal's directions and weights the slowest waves most.", "Cahill's model gives 0.46 W/(m K) at 300 K for the conductivity that its lattice would have as a glass, which is roughly the least that it could have.", "In r²SCAN it is a metal, whose electrons carry and scatter heat, so Slack's estimate is left out."]}, "run_times": {"this_calculation": ["The learned potential PET-OMat, finite-difference Hessian to precondition DFT's relaxation, 2 runs (4 atoms): 1 s each on 4 vCPUs (Intel Xeon).", "VASP, r²SCAN relaxation in a fixed cell for the elastic constants, 2 runs (4 atoms, 16×16×16 k-mesh, 1 step): 13 to 14 min each on 32 vCPUs (Intel Xeon).", "Together these used 14 vCPU-hours."]}}